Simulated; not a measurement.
{"formula": "Mg2MnAsO6", "space_group": "P1", "property": "relaxed structure and formation energy", "method": {"name": "r²SCAN+U (U = 1.7 eV on Mn)", "program": "dft", "known_error": "On oxides and halides with a U in our tests, it missed measured formation enthalpies by 0.03 eV per atom and volumes by 1% on average. Its competing phases and elements may have used any of our builds. Put on one zero, their energies agreed within 0.13 meV per atom in nine of ten, but about one magnetic run in fifty ended in another state."}, "notes": ["A learned potential took the relaxation's first steps, and DFT finished it. No distortion of lower symmetry was looked for, except any that an order of spins or orbitals brings, so the crystal may be unstable against one.", "The hull is built from a list of measured and predicted phases of these elements, in the same method. Most of those were relaxed by a learned potential and then loosely by DFT, which in a few left the potential's cell as it was.", "The energies of the metals with a U, and of O₂, F₂ and Cl₂, each have a shift that is fitted to measured formation enthalpies.", "A label such as Mg1 counts that element's sites, in the structure's order.", "The formation energy is relative to hcp Mg, Mn's fitted energy, black As (not its usual form) and O₂'s fitted energy.", "Our list of phases has no other structure of this formula, so none was compared.", "Its gap is called direct or indirect in the zone of the magnetic cell, which is twice as large as the crystal's primitive cell and folds its bands.", "In our tests on oxides, the gap in r²SCAN with a U missed measured ones by 0.5 eV on average, and was about as often too wide as too narrow.", "r²SCAN+U can choose the wrong magnetic order, or give one to a crystal that really has none."], "caution": "Some of these results are doubtful; see the notes after them.", "structure": {"cell": {"a": 4.936, "b": 5.054, "c": 5.236, "alpha": 62.54, "beta": 89.83, "gamma": 61.69}, "sites": [["Mg", "1a", 0, 0, 0], ["Mg", "1a", 0.4881, 0.0138, 0.4838], ["Mn", "1a", 0.2749, 0.4451, 0.8553], ["As", "1a", 0.7862, 0.4241, 0.3743], ["O", "1a", 0.0536, 0.2727, 0.1611], ["O", "1a", 0.1624, 0.2637, 0.6544], ["O", "1a", 0.424, 0.5209, 0.1594], ["O", "1a", 0.5695, 0.5253, 0.65], ["O", "1a", 0.697, 0.8619, 0.1847], ["O", "1a", 0.8845, 0.973, 0.6316]], "relaxed_in": "r²SCAN+U (U = 1.7 eV on Mn)", "before_relaxation": {"source": "a calculated one from the Alexandria database", "space_group": "P1", "cell": {"a": 5.014, "b": 5.122, "c": 5.317, "alpha": 62.5, "beta": 89.85, "gamma": 61.63}, "sites": [["Mg", "1a", 0, 0, 0], ["Mg", "1a", 0.4885, 0.0144, 0.4837], ["Mn", "1a", 0.2757, 0.4447, 0.8551], ["As", "1a", 0.7868, 0.4239, 0.3746], ["O", "1a", 0.0557, 0.2695, 0.1625], ["O", "1a", 0.1635, 0.26, 0.6557], ["O", "1a", 0.4225, 0.5205, 0.1613], ["O", "1a", 0.5725, 0.5252, 0.6512], ["O", "1a", 0.6963, 0.865, 0.1841], ["O", "1a", 0.8847, 0.971, 0.6334]]}}, "values": {"formation_energy_eV_per_atom": -2.236, "energy_above_hull_meV_per_atom": 92, "band_gap_eV": 1.45, "gap_is_direct": true, "least_direct_gap_eV": 1.45, "density_g_per_cm3": 4.65, "volume_Å3_per_atom": 9.81, "magnetic_order": "antiferromagnetic", "kind_of_order_is_decided_in_this_method": true, "net_moment_μB_per_formula_unit": 0.0, "dimensions_of_bonding": 3, "is_polar": true, "nearest_neighbours_Å": {"As–O": 1.77, "Mn–O": 1.89, "Mg–O": 1.99}, "neighbours": {"Mg1 and Mg2": "6 O at 1.99 to 2.26 Å [MgO₆ octahedron, uneven bonds, angles 71 to 110°]", "Mn": "6 O at 1.89 to 2.35 Å [MnO₆ octahedron, uneven bonds, angles 80 to 101°]", "As": "6 O at 1.77 to 1.94 Å [AsO₆ octahedron, angles 82 to 97°]", "O1, O2, O3, O4 and O6": "1 As at 1.84 to 1.94 Å, 2 Mg at 1.99 to 2.26 Å and 1 Mn at 1.89 to 2.11 Å", "O5": "1 As at 1.77 Å, 2 Mg at 2.00 and 2.11 Å and 1 Mn at 2.35 Å"}, "shortest_distances_of_other_pairs_Å": {"Mg–Mn": 2.81, "Mg–Mg": 3.55}, "lowest_mixture_of_other_formulas": [{"formula": "Mg3(AsO4)2", "space_group": "I-4", "share_of_atoms": 0.65, "formation_energy_eV_per_atom": -2.324, "structure_is_from": "the Materials Project"}, {"formula": "MgMn2O4", "space_group": "I4_1/amd", "share_of_atoms": 0.35, "formation_energy_eV_per_atom": -2.335, "structure_is_from": "the Materials Project"}], "energy_above_that_mixture_meV_per_atom": 92}, "notes_on_the_results": {"notes": ["Through its 6 O, Mg1 shares a face with 1 As, edges with 3 Mn, and corners with 6 Mg (Mg–O–Mg 118 to 129°) and 3 As. Through its 6 O, Mg2 shares a face with 1 Mn, edges with 3 As, and corners with 6 Mg (Mg–O–Mg 118 to 129°) and 3 Mn. Through its 6 O, Mn shares a face with 1 Mg, edges with 3 Mg, and corners with 3 Mg and 6 As. Through its 6 O, As shares a face with 1 Mg, edges with 3 Mg, and corners with 3 Mg and 6 Mn.", "Occupations of the d shells' natural orbitals, out of 1 for each spin, with U = 1.7 eV on Mn: Mn, majority 1.00 × 2, 0.99, 0.98, 0.46 and minority 0.24, 0.14, 0.09, 0.07, 0.06.", "The electrons with a U may settle in several states, and this is the lowest that a search found in this cell."]}, "run_times": {"relaxation_and_ground_state": ["The learned potential PET-OMat, first guess at the structure, which DFT may not use (10 atoms): 7 s on 4 vCPUs (AMD EPYC).", "r²SCAN+U single point, 12 runs (spin-polarised): from 13 s (20 atoms, 24 k-points, light settings) to 23 s (10 atoms, 5×5×5 k-mesh) on 4 vCPUs (AMD EPYC), summing to 3.5 min.", "r²SCAN+U single point, 3 runs (spin-polarised): from 19 s (10 atoms, 384 k-points) to 28 s (20 atoms, 192 k-points) on 16 vCPUs (AMD EPYC), summing to 68 s.", "r²SCAN+U search for the lowest filling of the orbitals, 2 runs (spin-polarised, light settings): 11 s (10 atoms, 3×3×3 k-mesh) and 13 s (20 atoms, 18 k-points) on 4 vCPUs (AMD EPYC).", "r²SCAN+U relaxation (10 atoms, 5×5×5 k-mesh, spin-polarised, 7 steps): 17 s on 16 vCPUs (AMD EPYC).", "r²SCAN+U single point with band energies, 2 runs (20 atoms, 192 k-points, spin-polarised): 30 s (bands at 39 k-points) and 49 s (bands at 189 k-points) on 16 vCPUs (AMD EPYC).", "Together these used 60 vCPU-minutes."]}}